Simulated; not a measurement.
{"material": "amorphous HfSrO₃ on InGaP₂", "family": "amorphous insulators on silicon, germanium and other cubic channels", "design": {"channel": "InGaP2", "host": "Hf", "guest": "Sr", "share": 0.5, "nitrogen": 0}, "what": "one cell of amorphous HfSrO₃", "formula": "Hf20Sr20O60", "method": "Quenched from the melt with the learned potential PET-MAD, which also gave the vibrations, and relaxed with its cell in r²SCAN (our DFT code). The gap with vibrations is from one snapshot, so its difference from the gap at rest is noisy. A gap is at Γ. It passes over one filled level for every 20 anions, and up to as many empty ones that are spread over fewer than ten atoms. The optical permittivity is from r²SCAN in VASP.", "check_against_measurements": {"summary": "This method failed its check, against internal photoemission from one group on 12 channels and photoemission from seven groups on silicon. Between channels, a change in the insulator's conduction edge over the channel's valence edge was 0.68 eV off (root mean square), where 0.5 was allowed and predicting no change gives 0.70. A change of insulator was 0.69 eV off for electrons, against 0.64, and 0.87 for holes, against 0.92. Without silica, both were about twice as far off as predicting no change. Against internal photoemission, the conduction edges of insulators other than silica lay 0.5 eV too low on silicon, on average, and 0.5 eV too high on germanium. Barriers for holes were 0.7 eV too high on average, and Al₂O₃'s and HfO₂'s on silicon 0.9 to 2.3 eV too high. Nine of the alloy channels weren't compared, SiGe among them. The channel's gap, which the barrier for electrons subtracts, is unchecked, as are the density, the permittivity and the bonds.", "properties": {}}, "caveats": ["By our own rule, a cell is partly crystallised if its cations' strongest Bragg peak is over half a perfect crystal's. Glassy ones have 0.15 to 0.4 of it, and some lie between.", "The hybrid's gaps of these glasses can miss those of real films by about 2 eV either way. Silica's is 9.9 eV against a measured 8.9 (Afanas'ev and Stesmans, 2000)."], "quench_ps": 13.8, "partly_crystallised": false, "density_g_cm3": 6.589, "optical_permittivity_zz": 3.495, "gap_ev": {"r2scan": 3.872, "hse06": 4.848, "dielectric_dependent_pbe0": 5.903, "dielectric_dependent_pbe0_with_vibrations": 5.745}, "cations": {"Hf": {"anions_around": 5.8, "median_bond_angstrom": 2.085}, "Sr": {"anions_around": 6.3, "median_bond_angstrom": 2.57}}, "largest_force_left_ev_angstrom": 0.048, "structure_from_learned_potential": {"lattice_angstrom": [[11.812, 0.0, 0.0], [0.0, 11.812, 0.0], [0.0, 0.0, 11.812]], "sites_fractional": [["O", 0.7853, 0.8905, 0.0339], ["Hf", 0.3584, 0.4379, 0.6508], ["Hf", 0.7209, 0.5993, 0.309], ["Hf", 0.6965, 0.0344, 0.1082], ["O", 0.8651, 0.0533, 0.1649], ["O", 0.4544, 0.7825, 0.3545], ["O", 0.8935, 0.6381, 0.8728], ["Hf", 0.4082, 0.983, 0.9374], ["Hf", 0.9307, 0.888, 0.1212], ["Sr", 0.4859, 0.5591, 0.1468], ["O", 0.9211, 0.3502, 0.7082], ["O", 0.4481, 0.5605, 0.5726], ["Hf", 0.8501, 0.4924, 0.7935], ["Sr", 0.8165, 0.9712, 0.8446], ["O", 0.5261, 0.8592, 0.8844], ["O", 0.102, 0.3301, 0.0562], ["O", 0.2647, 0.8991, 0.906], ["O", 0.326, 0.978, 0.1369], ["Hf", 0.0988, 0.9663, 0.8613], ["O", 0.3663, 0.5127, 0.8082], ["Sr", 0.9843, 0.5342, 0.0464], ["Hf", 0.5778, 0.9013, 0.7208], ["O", 0.6738, 0.0484, 0.717], ["O", 0.1739, 0.8076, 0.2822], ["O", 0.4573, 0.7798, 0.671], ["Sr", 0.2236, 0.4325, 0.9304], ["O", 0.9912, 0.7277, 0.1451], ["Sr", 0.9832, 0.2713, 0.8972], ["O", 0.9354, 0.8865, 0.2931], ["Hf", 0.5213, 0.4647, 0.875], ["O", 0.4941, 0.3519, 0.7336], ["O", 0.0605, 0.3598, 0.509], ["Sr", 0.8839, 0.4255, 0.4635], ["O", 0.4568, 0.0204, 0.3281], ["O", 0.0275, 0.7752, 0.4952], ["O", 0.065, 0.9568, 0.0486], ["O", 0.0463, 0.482, 0.8372], ["Hf", 0.3008, 0.6952, 0.3184], ["O", 0.6587, 0.1724, 0.205], ["O", 0.6764, 0.4919, 0.818], ["O", 0.5096, 0.6108, 0.9538], ["Sr", 0.2272, 0.997, 0.3564], ["Sr", 0.6854, 0.7184, 0.9435], ["O", 0.8353, 0.2172, 0.3693], ["Sr", 0.3647, 0.712, 0.8454], ["O", 0.7102, 0.1336, 0.9734], ["Hf", 0.15, 0.6662, 0.5535], ["O", 0.1374, 0.6133, 0.3791], ["O", 0.8494, 0.4102, 0.9531], ["Hf", 0.8992, 0.0655, 0.3293], ["O", 0.005, 0.8346, 0.8243], ["O", 0.5013, 0.3015, 0.321], ["Sr", 0.5671, 0.1816, 0.8313], ["O", 0.1668, 0.0299, 0.7275], ["O", 0.532, 0.9887, 0.0706], ["O", 0.2182, 0.5082, 0.5791], ["O", 0.7044, 0.336, 0.5065], ["O", 0.3301, 0.0684, 0.5193], ["O", 0.7187, 0.4321, 0.2804], ["Hf", 0.4867, 0.72, 0.5138], ["O", 0.8092, 0.5485, 0.6348], ["O", 0.3614, 0.309, 0.5325], ["O", 0.0584, 0.0975, 0.3227], ["O", 0.2935, 0.1977, 0.3008], ["O", 0.3355, 0.5401, 0.2787], ["Hf", 0.6644, 0.2771, 0.3535], ["Sr", 0.4446, 0.19, 0.1458], ["Sr", 0.1401, 0.1511, 0.143], ["Sr", 0.2936, 0.9045, 0.6407], ["O", 0.5927, 0.1422, 0.4576], ["Hf", 0.4617, 0.8977, 0.2059], ["Sr", 0.7773, 0.1642, 0.5835], ["O", 0.8802, 0.6257, 0.3528], ["Hf", 0.0602, 0.6687, 0.8141], ["O", 0.1614, 0.6427, 0.9465], ["Hf", 0.6205, 0.9804, 0.4084], ["O", 0.9793, 0.0797, 0.8671], ["O", 0.5228, 0.3693, 0.0119], ["Hf", 0.0795, 0.4187, 0.6623], ["Sr", 0.7172, 0.3265, 0.0724], ["O", 0.2145, 0.3455, 0.7371], ["Hf", 0.4119, 0.1841, 0.4237], ["O", 0.671, 0.6499, 0.1643], ["O", 0.3786, 0.7472, 0.1609], ["O", 0.636, 0.6432, 0.4503], ["O", 0.3022, 0.736, 0.4935], ["O", 0.0263, 0.5905, 0.6526], ["O", 0.642, 0.9222, 0.2498], ["Sr", 0.6286, 0.4796, 0.6082], ["O", 0.1899, 0.7315, 0.7095], ["O", 0.441, 0.018, 0.7648], ["O", 0.7173, 0.8115, 0.7482], ["Sr", 0.3051, 0.168, 0.7002], ["Sr", 0.1997, 0.8031, 0.0782], ["Hf", 0.0183, 0.7355, 0.3275], ["O", 0.7866, 0.0011, 0.4488], ["Sr", 0.2232, 0.4007, 0.3844], ["O", 0.5889, 0.8721, 0.5333], ["O", 0.3872, 0.1481, 0.9449], ["Sr", 0.8291, 0.7401, 0.5857]]}, "structure_after_r2scan": {"lattice_angstrom": [[12.026, -0.47, 0.055], [-0.47, 11.577, 0.241], [0.055, 0.241, 11.396]], "sites_fractional": [["O", 0.7882, 0.8899, 0.0492], ["Hf", 0.3474, 0.4315, 0.64], ["Hf", 0.7159, 0.6276, 0.3214], ["Hf", 0.7083, 0.0352, 0.104], ["O", 0.888, 0.0794, 0.1422], ["O", 0.4508, 0.7687, 0.3372], ["O", 0.8927, 0.6217, 0.8656], ["Hf", 0.4227, 0.9924, 0.921], ["Hf", 0.9395, 0.9051, 0.1236], ["Sr", 0.4596, 0.544, 0.1559], ["O", 0.9099, 0.3324, 0.7591], ["O", 0.4427, 0.5518, 0.5511], ["Hf", 0.8297, 0.4622, 0.8263], ["Sr", 0.8201, 0.9613, 0.8437], ["O", 0.5247, 0.8615, 0.8835], ["O", 0.0974, 0.3064, 0.0779], ["O", 0.2633, 0.9332, 0.8682], ["O", 0.3442, 0.9857, 0.096], ["Hf", 0.0944, 0.9706, 0.82], ["O", 0.3581, 0.5038, 0.8016], ["Sr", 0.0205, 0.5089, 0.0784], ["Hf", 0.5863, 0.9008, 0.7098], ["O", 0.7019, 0.0406, 0.7054], ["O", 0.1812, 0.8191, 0.2798], ["O", 0.4606, 0.7677, 0.6718], ["Sr", 0.2312, 0.3879, 0.9397], ["O", 0.9871, 0.7436, 0.1495], ["Sr", 0.9385, 0.2248, 0.96], ["O", 0.9721, 0.9205, 0.2946], ["Hf", 0.5001, 0.4447, 0.8775], ["O", 0.4847, 0.3542, 0.7168], ["O", 0.0198, 0.322, 0.5434], ["Sr", 0.8885, 0.4572, 0.4802], ["O", 0.4676, 0.0294, 0.3073], ["O", 0.0501, 0.7893, 0.5044], ["O", 0.0613, 0.9739, 0.0188], ["O", 0.07, 0.4748, 0.8521], ["Hf", 0.2882, 0.694, 0.3089], ["O", 0.6873, 0.147, 0.2355], ["O", 0.6663, 0.4124, 0.8801], ["O", 0.519, 0.5975, 0.9431], ["Sr", 0.1248, 0.0001, 0.4536], ["Sr", 0.6836, 0.7164, 0.9562], ["O", 0.8462, 0.3056, 0.3006], ["Sr", 0.3664, 0.7008, 0.8584], ["O", 0.7362, 0.1306, 0.9589], ["Hf", 0.1462, 0.6533, 0.5531], ["O", 0.1096, 0.6106, 0.3771], ["O", 0.8628, 0.4093, 0.001], ["Hf", 0.8938, 0.1463, 0.3012], ["O", 0.0035, 0.8257, 0.801], ["O", 0.5388, 0.3117, 0.2904], ["Sr", 0.6106, 0.1954, 0.7847], ["O", 0.1537, 0.0138, 0.6643], ["O", 0.5479, 0.9996, 0.0604], ["O", 0.201, 0.4877, 0.5753], ["O", 0.7359, 0.3044, 0.5361], ["O", 0.3193, 0.0605, 0.4973], ["O", 0.7067, 0.4645, 0.3628], ["Hf", 0.4837, 0.7205, 0.5073], ["O", 0.7806, 0.5267, 0.6684], ["O", 0.3524, 0.3027, 0.5162], ["O", 0.0504, 0.1612, 0.3415], ["O", 0.3057, 0.2128, 0.2747], ["O", 0.2937, 0.532, 0.2717], ["Hf", 0.681, 0.2769, 0.3731], ["Sr", 0.4561, 0.1906, 0.1262], ["Sr", 0.157, 0.1317, 0.1608], ["Sr", 0.3092, 0.8923, 0.6356], ["O", 0.5718, 0.153, 0.4612], ["Hf", 0.4627, 0.9002, 0.1951], ["Sr", 0.8669, 0.1728, 0.6183], ["O", 0.871, 0.6577, 0.3711], ["Hf", 0.063, 0.653, 0.8234], ["O", 0.1563, 0.6544, 0.9634], ["Hf", 0.6255, 0.0072, 0.3917], ["O", 0.9819, 0.0856, 0.8069], ["O", 0.4346, 0.38, 0.0247], ["Hf", 0.0724, 0.397, 0.6877], ["Sr", 0.7025, 0.3941, 0.1085], ["O", 0.21, 0.3185, 0.7393], ["Hf", 0.4082, 0.1805, 0.4051], ["O", 0.668, 0.6037, 0.1582], ["O", 0.3667, 0.7478, 0.1421], ["O", 0.6342, 0.6654, 0.4625], ["O", 0.2996, 0.7242, 0.4895], ["O", 0.0141, 0.5688, 0.6478], ["O", 0.6376, 0.9083, 0.2475], ["Sr", 0.6191, 0.4637, 0.5728], ["O", 0.1928, 0.7126, 0.7132], ["O", 0.4623, 0.0176, 0.7345], ["O", 0.7135, 0.803, 0.7542], ["Sr", 0.3198, 0.158, 0.692], ["Sr", 0.1969, 0.8284, 0.0659], ["Hf", 0.0209, 0.7518, 0.3302], ["O", 0.7913, 0.0726, 0.4263], ["Sr", 0.1886, 0.3636, 0.3819], ["O", 0.5809, 0.8913, 0.5201], ["O", 0.4363, 0.1614, 0.9092], ["Sr", 0.8539, 0.7209, 0.6412]]}, "run_times": ["r²SCAN and HSE06 on the channel's crystal in our DFT code (8 atoms): 85 s on 16 vCPUs (Intel Xeon).", "melt, quench and vibrations of the glass with PET-MAD, 6 runs (100 atoms): 870 to 2,480 s each on 4 vCPUs (AMD EPYC, Intel Xeon).", "r²SCAN relaxation of the glass in our DFT code, 6 runs (100 atoms): 321 to 1,198 s each on 16 vCPUs (AMD EPYC, Intel Xeon).", "levels of the glass in our DFT code, once with HSE06 and twice with dielectric-dependent PBE0, 6 runs (100 atoms): 383 to 1,085 s each on 16 vCPUs (AMD EPYC, Intel Xeon).", "melt and quench of the insulator on the channel with PET-MAD, 10 runs (225 atoms): 670 to 1,785 s each on 16 vCPUs (AMD EPYC, Intel Xeon).", "r²SCAN relaxation of the stack in our DFT code, 10 runs (225 atoms): 335 to 938 s each on 16 vCPUs (AMD EPYC, Intel Xeon)."]}